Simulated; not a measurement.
{"film": "amorphous In–Ga–Zn oxide (In:Ga:Zn = 1:3:2)", "defect": "an oxygen vacancy", "series": "Oxygen vacancies in amorphous In–Ga–Zn oxide (In:Ga:Zn = 1:3:2), from site to site", "method": "Plane-wave PAW DFT in our DFT code, at the one k-point (¼, ¼, ¼) and at the film's own fixed lattice. r²SCAN found the structures, with the middle of a smooth cutoff at 330 eV in the searches and then at 540 eV. HSE06, DD-PBE0 and HISS are single points at those structures, at 510 eV. DD-PBE0 has 1/ε∞ = 0.294 of exact exchange, by the film's calculated ε∞, and HISS is a double range-separated hybrid. An even number of electrons was relaxed without spin, and then tested for a lower magnetic state in r²SCAN, but in the hybrids only at saddles with a narrow gap. \"HSE06, relaxed\" is no single point, but has each structure converged again in HSE06. At each charge DFT relaxed starting structures about the site, and for a full shell that stayed there a learned potential proposed more. The lowest form at the site was taken, which needn't be the lowest in the cell. Where hops were searched, it then settled, step by step, into any lower minimum that it reaches with its electrons kept, either over less than 0.2 eV or, if that minimum is no hop away, by a way no higher than its lowest hop. Values are for the settled form unless they say otherwise. A vacancy lies at that O site of the perfect film which is left over when all O are matched to those by the least movement, so it can move while trapped electrons stay on some of the same metals. An ionised one often settles at another site, and its main level then includes that move. Annealing, which wasn't done, would let an ionised one find lower sites and the glass close up further about it, and so raise its levels. A formation energy has the Fermi level at the conduction edge, counts O from ½O₂ and H from ½H₂ at rest, and has Kumagai and Oba's correction for a charge's images. A level (q/q′) is the Fermi level at which those charges tie. Levels are counted from the same method's conduction edge in the perfect cell, with its atoms at rest, so a negative one is in the gap and a positive one in the band. That edge is at Γ, from a 2×2×2 mesh. Electrons that spread over more than a quarter of the atoms are the band's, and give no value. Atoms' shares and charges, lengths and harmonic wavenumbers are r²SCAN's. A free energy adds the ideal gas and three modes for each atom that comes or goes, and no other change in the film's vibrations or edges. To see whether the glass itself had relaxed, each full shell's form was undone, with any missing O put back in the best of up to 25 holes. A form one hop away wasn't, and may include such a gain. It's the end of one of the lowest few hops, and others may end lower. In, Ga and Zn count as bonded to O within 2.65, 2.35 and 2.5 Å, and to H within 2.45, 2.2 and 2.25. A bond to O is broken or made if it passes that by 0.15 Å on both sides. Coordinates are in Å from the O, the vacant site, the H or the middle of two H.", "film's_making": "The film is modelled by 8 cubic, periodic and stoichiometric cells of 168 atoms, with no surface and no hydrogen of their own. A learned potential cooled each from a melt, at 10 K/ps from 1,900 to 700 K, at no pressure. r²SCAN relaxed the cells to zero pressure, though a cube keeps a shear stress of about 1 GPa, and aged them: it put a vacancy (neutral, and +2) or a proton at each O, or a hydride beside each metal atom, relaxed, undid that and relaxed again, and kept any form that was over 0.04 eV lower with no O–O or metal–metal bond. A wider search can still find lower ones. A sputtered or ALD film isn't made so, and its structure may differ.", "known_errors": "At 34 sites r²SCAN's search was repeated with twice the effort and another seed. Of their 60 forms, 49 kept their energy within 0.05 eV. Seven came out lower, by up to 0.4 eV (about 30% of r²SCAN's gap), and four higher, by up to 0.75. Forms in five compositions were relaxed again in cells eight times as large, in r²SCAN at the lower cutoff and with no new search. Some bare vacancies then gave their electrons to the band, and fell by 0.4 to 1.5 eV (30% of r²SCAN's gap or more), so the small cell can hold forms that a film wouldn't. They were all three neutral ones whose filled level lay within 0.3 eV of the conduction edge, three of 13 from there to 0.7, and seven of nine at +1 within 0.6, but none of 13 deeper forms. With electrons kept at the defect, 39 levels moved by 0.05 eV (root mean square; 4% of that gap), and 81 formation energies by 0.06, but 20 others, in which more than five atoms move over 0.5 Å, by 0.18 (15%). At the same structures, 16 r²SCAN levels differed in VASP by 0.04 eV, and 40 formation energies by 0.07 (root mean squares; 3 and 5% of the gap). From each method's conduction edge, 29 levels lay on average 0.57 eV higher in r²SCAN than in the RPA with G₀W₀'s edge, and 0.40 higher in HSE06 (19 and 14% of G₀W₀'s gap). DD-PBE0's and HISS's differed from the RPA's by 2 and 5% of it (root mean squares), though their gaps are 17% wider. Where the ionised vacancy barely stays at its site, how far it settles depends on the search. ", "lab_check": "We found no measured thermodynamic level or formation energy of this defect in an amorphous film, so those and their trends with composition are unchecked. In crystalline ZnO, each method makes the vacancy deep, with no stable +1 charge, as is observed. Its filled level's depth there was 32% (1.0 eV) less than its absorption peak's energy in HSE06, which misses our bar of 0.8 eV, and 9 to 11% less in DD-PBE0 and HISS. With no bar set, 53 neutral vacancies' filled levels in amorphous InGaZnO₄ were compared with the mean optical depths of states in two sorts of transistor, which were put down to vacancies only by comparison with DFT. On average HSE06's were 17 and 31% too shallow, DD-PBE0's 36 and 13% too deep, and HISS's within 15%. HSE06's gap of amorphous InGaZnO₄ is 21% under measured ones, and DD-PBE0's and HISS's are 8 to 9% over.", "cell": {"atoms": "In12 Ga36 Zn24 O96", "side_Å": 12.81, "film's_density_g/cm³": 5.48}, "site": "cell 2, site 112 (Ga3), an O that was chosen at random, apart from its cell's others", "that_O_in_the_perfect_film": {"its_metals_(and_how_many_O_each_has)": "Ga at 1.87 Å (4 O), Ga at 1.88 Å (4 O), Ga at 1.89 Å (4 O)", "Bader_charge_e": -1.32, "electron's_potential_energy_over_the_mean_at_O_eV": -0.56, "atoms_within_3.5_Å_xyz": "O 0.00 0.00 0.00; Ga -0.21 1.42 -1.20; Ga -0.26 -1.67 -0.83; Ga 1.31 0.27 1.33; O 0.99 -1.58 -2.20; O 0.62 1.63 2.31; O 2.83 0.66 0.44; O 0.36 -2.89 0.41; O -1.81 1.13 -2.03; O 1.35 1.44 -2.25; O -2.67 1.27 0.83; O -1.86 -1.79 -1.70; O -1.16 -1.40 2.54; O -0.34 3.10 -0.40; Zn -2.63 -0.42 1.90; O 1.82 -0.98 2.64; Ga 0.25 3.18 1.41"}, "cell's_gap_eV": {"r²SCAN": 1.63, "HSE06": 2.78, "DD-PBE0": 3.92, "HISS": 3.7, "HSE06, relaxed": 2.83}, "calculated_static_permittivity_in_the_correction": 11.3, "charges": [{"charge": "+2", "starting_structures": "29, of which 10 went to another place or bonding", "film's_change": {"furthest_move": "O by 1.89 Å", "move_over_0.5_Å": "14 O, 4 Ga, 2 Zn and 1 In", "bonds_broken": "2 In–O, 4 Ga–O and 5 Zn–O", "bonds_made": "2 In–O, 7 Ga–O and 4 Zn–O"}, "atoms_within_3.5_Å_xyz": "O 0.33 1.35 0.87; Ga 0.78 -0.28 1.52; Ga -0.20 1.65 -0.93; O -0.87 -1.17 1.58; O -1.67 0.89 -1.76; O 2.29 -1.10 0.83; O 1.03 -1.74 -1.99; O 1.31 1.61 -1.96; Zn -2.61 -0.34 1.59; O -2.78 1.45 0.72; O -1.75 -2.19 -1.81; Zn -1.44 -0.65 -2.95; Ga -0.16 -3.05 -1.55; Zn 2.61 -2.05 -0.96; O -0.46 3.42 -0.46", "formation_energy_eV": {"r²SCAN": 2.64, "HSE06": 2.92, "DD-PBE0": 3.91, "HISS": 3.97, "HSE06, relaxed": 2.99}, "of_which_the_images'_correction_in_r²SCAN_eV": 0.39}, {"charge": "+1", "starting_structures": "6, of which 3 gave electrons to the conduction band", "trapped_electrons": {"of_the_highest_filled_level": "Ga with 3 O has 29% (and gains 0.46 e), Ga with 4 O has 12% (and gains 0.21 e)", "closest_of_those_metals": "Ga–Ga at 2.99 Å, against 3.16 in the perfect film"}, "film's_change": {"furthest_move": "Zn by 1.67 Å", "move_over_0.5_Å": "1 Zn, 1 Ga and 3 O", "bonds_broken": "2 Zn–O", "bonds_made": "3 Ga–O and 3 Zn–O"}, "trapped_electrons'_Kohn–Sham_level_eV": {"r²SCAN": -1.08, "HSE06": -1.72, "DD-PBE0": -2.75, "HISS": -2.38, "HSE06, relaxed": -1.67}, "formation_energy_eV": {"r²SCAN": 4.3, "HSE06": 4.53, "DD-PBE0": 5.13, "HISS": 5.51, "HSE06, relaxed": 4.56}, "of_which_the_images'_correction_in_r²SCAN_eV": 0.13}, {"charge": "0", "starting_structures": "25, of which 3 gave electrons to the conduction band", "trapped_electrons": {"of_the_highest_filled_level": "Ga with 3 O has 21% (and gains 0.64 e), Ga with 3 O has 17% (and gains 0.55 e)", "closest_of_those_metals": "Ga–Ga at 2.53 Å, against 3.16 in the perfect film"}, "film's_change": {"furthest_move": "Zn by 1.77 Å", "move_over_0.5_Å": "1 Zn, 1 Ga and 2 O", "bonds_broken": "3 Zn–O", "bonds_made": "2 Ga–O and 3 Zn–O"}, "atoms_within_3.5_Å_xyz": "Ga -0.15 1.11 -0.83; Ga 1.09 0.20 1.17; O -1.73 0.90 -1.81; O 2.71 -0.02 0.23; O 1.12 -1.58 -2.00; O 1.31 1.35 -2.15; O -1.05 -1.31 2.32; O 0.88 1.68 2.27; O -0.33 3.04 -0.42; O -2.70 1.29 0.85; Ga -0.08 -2.88 -1.53; Zn -2.66 -0.43 1.89; O 1.75 -0.96 2.64; O -1.71 -2.14 -1.90; Zn 2.67 -1.81 -0.84; O 0.29 -3.43 0.23; Ga 0.30 3.19 1.37", "trapped_electrons'_Kohn–Sham_level_eV": {"r²SCAN": -1.13, "HSE06": -1.86, "DD-PBE0": -2.89, "HISS": -2.5, "HSE06, relaxed": -1.9}, "formation_energy_eV": {"r²SCAN": 3.61, "HSE06": 3.54, "DD-PBE0": 3.67, "HISS": 4.16, "HSE06, relaxed": 3.54}}], "level_(+2/0)_from_the_conduction_edge_eV": {"r²SCAN": 0.48, "HSE06": 0.31, "DD-PBE0": -0.12, "HISS": 0.09, "HSE06, relaxed": 0.28}, "stable_charge_at_the_conduction_edge,_before_any_hop": {"r²SCAN": "+2", "HSE06": "+2", "DD-PBE0": "0", "HISS": "+2", "HSE06, relaxed": "+2"}, "those_methods_agree_on_it": false, "levels_with_every_charge_at_the_chosen_site_eV": {"(+2/+1)": {"r²SCAN": 1.66, "HSE06": 1.61, "DD-PBE0": 1.22, "HISS": 1.54, "HSE06, relaxed": 1.57}, "(+1/0)": {"r²SCAN": -0.69, "HSE06": -0.99, "DD-PBE0": -1.47, "HISS": -1.36, "HSE06, relaxed": -1.02}}, "correlation_energy_U_there,_the_second_electron's_level_less_the_first's_eV": {"r²SCAN": -2.35, "HSE06": -2.61, "DD-PBE0": -2.68, "HISS": -2.9, "HSE06, relaxed": -2.59}, "notes": ["At charge +2, the film doesn't go back once the defect is undone, but in r²SCAN stays 0.51 eV over where it began.", "At charge +1, the program warns of unconfirmed_state in r²SCAN, HSE06, DD-PBE0 and relaxed HSE06."], "note_on_the_runs": "A run of rough relaxations has up to four, with the time of all and the steps of the longest.", "run_times": ["rough r²SCAN relaxations of a search, in our DFT code, 39 runs (167 to 168 atoms): 31 to 752 s each on 8 vCPUs (AMD EPYC, Intel Xeon).", "relaxations with a learned potential, and not DFT, 2 runs (167 atoms): 7 s each on one shared H100.", "r²SCAN relaxation and single point, in our DFT code, 6 runs (167 to 168 atoms): 171 to 764 s each on 8 vCPUs (AMD EPYC).", "single points in HSE06, DD-PBE0, HISS, with the search for lower states, in our DFT code, 4 runs (167 to 168 atoms): 38 to 167 s each on one H200.", "HSE06 relaxation and single point, in our DFT code, 3 runs (167 atoms): 23 to 74 s each on one H200.", "rough r²SCAN relaxations of a search, in our DFT code, 4 runs (167 atoms): 278 to 939 s each on 4 vCPUs (AMD EPYC, Intel Xeon).", "the molecule O₂ in each method, in our DFT code (2 atoms): 68 s on one H200.", "r²SCAN force constants by finite differences, in our DFT code (168 atoms): 254 s on 8 vCPUs (AMD EPYC).", "HSE06 relaxation and single point, in our DFT code (168 atoms): 20 s on one H100.", "single points in r²SCAN, HSE06, DD-PBE0, HISS, with the search for lower states, in our DFT code (168 atoms): 127 s on one H200.", "single points in HSE06, with the search for lower states, in our DFT code (168 atoms): 43 s on one H200."]}